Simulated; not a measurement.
{"series": "Capture at the levels of Hf_In–v_In in bixbyite In₂O₃", "what_changes": "the charge", "about": "These values are gathered from the members' own records, and the series may have further members that aren't given here. A pair of members is compared in the methods that have both. The methods disagree on it if two put it in opposite orders, each by more than any stated margin, and it's otherwise too close to tell if one is within that margin. Signs are counted likewise. A percentage is null where the mean size is within the margin. Agreement between methods doesn't show that they're right.", "quantities": [{"quantity": "the level above the valence band, in eV", "methods_and_checks": ["DFT, in supercells of 120 to 224 sites, with the screened hybrid HSE06, r²SCAN with 1/ε∞ of exact exchange (DD-r²SCAN), the middle-range hybrid HISS and plain r²SCAN. Each has its own band edges and its own curves, along the line between the two charges' minima. A small v is a vacancy. HSE06's levels passed their lab check, missing 55 measured ones, mostly in Si, Ge and GaN, by 0.13 eV on average (10% of the gap), while HISS's and r²SCAN's failed it. HSE06's differences within a host missed by 0.14 eV, nearly their own mean size, its only three in oxides were about 0.4 eV too shallow, and no gate oxide or silicon nitride was checked."], "members": [{"member": "(+2/+1)", "note": "It lies on site 2 of In's 2 kinds (6 O at a mean 2.19 Å in the crystal) and site 2 of In's 2 kinds (6 O at a mean 2.19 Å in the crystal). Its own record has further notes. The search for starts, in HSE06 or r²SCAN, met a state well under its own lowest Hf_In–v_In(+2), at this charge or another, in which the host had rearranged further or another defect had formed. That state wasn't taken as a start.", "HSE06": 0.5, "DD-r²SCAN": 1.08, "HISS": 1.07}, {"member": "(+1/0)", "note": "It lies on site 2 of In's 2 kinds (6 O at a mean 2.19 Å in the crystal) and site 2 of In's 2 kinds (6 O at a mean 2.19 Å in the crystal). 0 is never the stable charge. Its own record has further notes.", "HSE06": 1.9, "DD-r²SCAN": 2.36, "HISS": 2.39, "r²SCAN": 1.05}, {"member": "(-1/-2)", "note": "It lies on site 1 of In's 2 kinds (6 O at a mean 2.18 Å in the crystal) and site 2 of In's 2 kinds (6 O at a mean 2.19 Å in the crystal). -1 is never the stable charge. Its own record has further notes.", "HSE06": 1.48, "DD-r²SCAN": 2.06, "HISS": 2.01, "r²SCAN": 0.84}], "agreement": {"margin": 0.03, "all methods": {"on_each_member's_sign": {"agree": 3, "disagree": 0}, "on_each_pair's_order": {"agree": 3, "disagree": 0}}, "DD-r²SCAN against HSE06": {"on_each_member's_sign": {"agree": 3, "disagree": 0}, "on_each_pair's_order": {"agree": 3, "disagree": 0}, "mean_difference": 0.54, "mean_absolute_difference_as_percent_of_the_mean_size": 41.8, "mean_absolute_difference_in_changes_between_members_as_percent_of_their_mean_size": 8.6}, "HISS against HSE06": {"on_each_member's_sign": {"agree": 3, "disagree": 0}, "on_each_pair's_order": {"agree": 3, "disagree": 0}, "mean_difference": 0.53, "mean_absolute_difference_as_percent_of_the_mean_size": 41.0, "mean_absolute_difference_in_changes_between_members_as_percent_of_their_mean_size": 5.7}, "r²SCAN against HSE06": {"on_each_member's_sign": {"disagree": 0}, "on_each_pair's_order": {"disagree": 0}, "mean_difference": -0.745, "mean_absolute_difference_as_percent_of_the_mean_size": 44.1, "mean_absolute_difference_in_changes_between_members_as_percent_of_their_mean_size": 50.0}}}, {"quantity": "the mean of the two charges' relaxation energies, in eV", "methods_and_checks": ["DFT, in supercells of 120 to 224 sites, with the screened hybrid HSE06, r²SCAN with 1/ε∞ of exact exchange (DD-r²SCAN), the middle-range hybrid HISS and plain r²SCAN. Each has its own band edges and its own curves, along the line between the two charges' minima. A small v is a vacancy. These missed their lab check: 20 in HSE06, mostly in GaN, were too large by 0.17 eV on average (53% of their mean), as an offset and not a factor, though changes within a host were good to 28%."], "members": [{"member": "(+2/+1)", "note": "It lies on site 2 of In's 2 kinds (6 O at a mean 2.19 Å in the crystal) and site 2 of In's 2 kinds (6 O at a mean 2.19 Å in the crystal). Its own record has further notes.", "HSE06": 0.99, "DD-r²SCAN": 1.13, "HISS": 1.23}, {"member": "(+1/0)", "note": "It lies on site 2 of In's 2 kinds (6 O at a mean 2.19 Å in the crystal) and site 2 of In's 2 kinds (6 O at a mean 2.19 Å in the crystal). 0 is never the stable charge. Its own record has further notes.", "HSE06": 1.44, "DD-r²SCAN": 1.52, "HISS": 1.61, "r²SCAN": 1.11}, {"member": "(-1/-2)", "note": "It lies on site 1 of In's 2 kinds (6 O at a mean 2.18 Å in the crystal) and site 2 of In's 2 kinds (6 O at a mean 2.19 Å in the crystal). -1 is never the stable charge. Its own record has further notes.", "HSE06": 1.05, "DD-r²SCAN": 1.18, "HISS": 1.29, "r²SCAN": 0.63}], "agreement": {"margin": 0.03, "all methods": {"on_each_member's_sign": {"agree": 3, "disagree": 0}, "on_each_pair's_order": {"agree": 3, "disagree": 0}}, "DD-r²SCAN against HSE06": {"on_each_member's_sign": {"agree": 3, "disagree": 0}, "on_each_pair's_order": {"agree": 3, "disagree": 0}, "mean_difference": 0.117, "mean_absolute_difference_as_percent_of_the_mean_size": 10.1, "mean_absolute_difference_in_changes_between_members_as_percent_of_their_mean_size": 13.3}, "HISS against HSE06": {"on_each_member's_sign": {"agree": 3, "disagree": 0}, "on_each_pair's_order": {"agree": 3, "disagree": 0}, "mean_difference": 0.217, "mean_absolute_difference_as_percent_of_the_mean_size": 18.7, "mean_absolute_difference_in_changes_between_members_as_percent_of_their_mean_size": 15.6}, "r²SCAN against HSE06": {"on_each_member's_sign": {"disagree": 0}, "on_each_pair's_order": {"disagree": 0}, "mean_difference": -0.375, "mean_absolute_difference_as_percent_of_the_mean_size": 30.1, "mean_absolute_difference_in_changes_between_members_as_percent_of_their_mean_size": 23.1}}}, {"quantity": "the classical barrier to capturing an electron, in eV, where the level is in the gap and the curves give one under 2.5", "methods_and_checks": ["DFT, in supercells of 120 to 224 sites, with the screened hybrid HSE06, r²SCAN with 1/ε∞ of exact exchange (DD-r²SCAN), the middle-range hybrid HISS and plain r²SCAN. Each has its own band edges and its own curves, along the line between the two charges' minima. A small v is a vacancy. These missed their lab check: half of 16 in HSE06 were 0.12 to 2.3 eV where the measured activation energy is under 0.09, so a high one doesn't show that the real capture is slow."], "members": [{"member": "(+2/+1)", "note": "It lies on site 2 of In's 2 kinds (6 O at a mean 2.19 Å in the crystal) and site 2 of In's 2 kinds (6 O at a mean 2.19 Å in the crystal). Its own record has further notes. HSE06's rests on an extended curve."}, {"member": "(+1/0)", "note": "It lies on site 2 of In's 2 kinds (6 O at a mean 2.19 Å in the crystal) and site 2 of In's 2 kinds (6 O at a mean 2.19 Å in the crystal). 0 is never the stable charge. Its own record has further notes.", "DD-r²SCAN": 0.03, "HISS": 0.03, "r²SCAN": 0.09}, {"member": "(-1/-2)", "note": "It lies on site 1 of In's 2 kinds (6 O at a mean 2.18 Å in the crystal) and site 2 of In's 2 kinds (6 O at a mean 2.19 Å in the crystal). -1 is never the stable charge. Its own record has further notes.", "HSE06": 0.0, "DD-r²SCAN": 0.01, "HISS": 0.01, "r²SCAN": 0.0}]}, {"quantity": "the classical barrier to capturing a hole, in eV, where the level is in the gap and the curves give one under 2.5", "methods_and_checks": ["DFT, in supercells of 120 to 224 sites, with the screened hybrid HSE06, r²SCAN with 1/ε∞ of exact exchange (DD-r²SCAN), the middle-range hybrid HISS and plain r²SCAN. Each has its own band edges and its own curves, along the line between the two charges' minima. A small v is a vacancy. These missed their lab check: half of 16 in HSE06 were 0.12 to 2.3 eV where the measured activation energy is under 0.09, so a high one doesn't show that the real capture is slow."], "members": [{"member": "(+2/+1)", "note": "It lies on site 2 of In's 2 kinds (6 O at a mean 2.19 Å in the crystal) and site 2 of In's 2 kinds (6 O at a mean 2.19 Å in the crystal). Its own record has further notes. HSE06's rests on an extended curve.", "HSE06": 0.06, "DD-r²SCAN": 0.0, "HISS": 0.0}, {"member": "(+1/0)", "note": "It lies on site 2 of In's 2 kinds (6 O at a mean 2.19 Å in the crystal) and site 2 of In's 2 kinds (6 O at a mean 2.19 Å in the crystal). 0 is never the stable charge. Its own record has further notes. HSE06's, DD-r²SCAN's and r²SCAN's rest on an extended curve.", "HSE06": 0.05, "r²SCAN": 0.0}, {"member": "(-1/-2)", "note": "It lies on site 1 of In's 2 kinds (6 O at a mean 2.18 Å in the crystal) and site 2 of In's 2 kinds (6 O at a mean 2.19 Å in the crystal). -1 is never the stable charge. Its own record has further notes. HSE06's, DD-r²SCAN's, HISS's and r²SCAN's rest on an extended curve.", "HSE06": 0.07}]}]}